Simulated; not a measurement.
{"formula": "RbCrS2", "space_group": "R-3m", "property": "effective masses", "method": {"name": "r²SCAN without spin–orbit coupling or phonons, as the bare bands' conductivity masses, averaged over each edge's carriers at 300 K", "program": "The DFT code and BoltzTraP2 26.3.1", "known_error": "We have no test on magnets, whose masses depend strongly on the functional."}, "notes": ["A carrier's mass is the harmonic mean over directions.", "The distance to the next band is the least at one k-point, among the states within 0.1 eV of the edge.", "A density-of-states mass is that of one band with both spins which would hold as many carriers.", "The moments are held in their order, which a real crystal may have lost at 300 K. Another order, even of nearly the same energy, can halve or double a heavy mass.", "Coordinates of k are in the reciprocal axes of the conventional cell.", "The remaining notes are on the crystal's structure and ground state.", "r²SCAN can choose the wrong magnetic order, or give one to a crystal that really has none."], "caution": "Some of these results are doubtful; see the notes after them.", "values": {"electron_mass_mₑ": 0.63, "electron_masses_by_direction_mₑ": {"in the ab plane": 0.53, "along c": 1.0}, "electron_density_of_states_mass_mₑ": 1.3, "effective_density_of_conduction_states_at_300_K_per_cm3": 3.9e+19, "conduction_bottom_at": "near k = (0.24, 0, 0.89)", "distance_to_the_next_conduction_band_of_its_spin_eV": 0.58, "distance_to_the_conduction_bottom_of_the_other_spin_eV": 0.25, "hole_mass_mₑ": 2.2, "hole_masses_by_direction_mₑ": {"in the ab plane": 1.8, "along c": 3.9}, "hole_density_of_states_mass_mₑ": 4.8, "effective_density_of_valence_states_at_300_K_per_cm3": 2.6e+20, "valence_top_at": "near k = (0.13, 0, 1.22)", "distance_to_the_next_valence_band_of_its_spin_eV": 0.01, "distance_to_the_valence_top_of_the_other_spin_eV": 0.21}, "structure": {"cell": {"a": 3.675, "c": 22.179}, "sites": [["Rb", "3a", 0, 0, 0], ["Cr", "3b", 0, 0, 0.5], ["S", "6c", 0, 0, 0.2231]], "relaxed_in": "r²SCAN", "starting_structure": "a calculated one from the Alexandria database"}, "ground_state": {"method": "r²SCAN", "program": "dft", "energy_above_hull_meV_per_atom": 0, "magnetic_order": "ferromagnetic", "kind_of_order_is_decided_in_this_method": false}, "notes_on_the_results": {"notes": ["HSE06 puts the valence top at Γ, so the holes' masses may differ from these.", "The remaining notes are on the crystal's structure and ground state.", "The magnetic order is undecided, since the lowest states are too close to rank with confidence.", "The gap depends on the order: in r²SCAN and on the same k-points, another state, with opposed spins and no net moment, has a gap that is 0.14 eV wider.", "Without a U, the gap in r²SCAN of a compound with moments on an open d shell can be several times too narrow."]}, "run_times": {"this_property": ["r²SCAN single point with band energies, 5 runs (4 atoms, 400 k-points, spin-polarised): from 9 s (bands at 2 k-points) to 21 s (bands at 275 k-points) on 4 vCPUs (Intel Xeon), summing to 66 s.", "r²SCAN single point with band energies, 2 runs (4 atoms, 400 k-points, bands at 320 k-points, spin-polarised): 7 to 12 s each on 16 vCPUs (Intel Xeon).", "BoltzTraP2, band interpolation and Boltzmann transport (4 atoms, 9 bands, 650 irreducible k-points): 42 s on 4 vCPUs (AMD EPYC).", "Together these used 12 vCPU-minutes."]}}